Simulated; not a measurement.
{"formula": "SrPd3Ge", "space_group": "Imma", "property": "orbital make-up of the electronic states", "method": {"name": "r²SCAN, with Löwdin's projections of the states", "program": "our DFT code", "known_error": "In our tests on 61 crystals, our DFT code and VASP agreed within 0.05 eV on a centre and 1 point on a share nine times in ten, but another choice of orbitals often changes a share by 10 to 60% of itself, and typically moves a centre by 0.1 eV, or by 0.3 for an early metal's d and 0.7 for a metal's p."}, "notes": ["Our DFT code projects the states on free atoms' orbitals, made orthogonal by Löwdin's method, and our own script averages over energy, so counts and shares are approximate.", "A shell's centre is the mean energy of the middle 80% of its filled states, over all its element's atoms, and its marks are the means around their 10% and 90% points. Its count includes its share of the bonds, so a formally empty shell has one too.", "Energies are from the Fermi level, and states are counted down to −12 eV, or −17 for Ge 4s and Ge 4p. A shell may have gaps between its marks, so its centre is a mean and needn't be a level. Weight in a distant band can pull a mark far out, and the centre too.", "Densities of states are of both spins, and are converged to about 5%, except beside narrow peaks and in dips. Those at the Fermi level are averaged over about 0.1 eV, so beside a steep edge they take in its tail.", "The rest of the states lies in shells that aren't named, such as most elements' outer s, or in no orbital, as between the atoms. Most metals' empty p shells aren't projected on, so their neighbours' counts and shares take in part of that weight.", "The empty d shell of Sr is projected on for the shares, and not for the counts.", "The d shell of Sr is wide enough to take in part of the neighbours' states, so its weight at the Fermi level can be too high."], "structure": {"cell": {"a": 5.638, "b": 9.077, "c": 8.122}, "sites": [["Sr", "4e", 0, 0.25, 0.4595], ["Pd", "4e", 0, 0.25, 0.8753], ["Pd", "8g", 0.25, 0.519, 0.25], ["Ge", "4a", 0, 0, 0]], "relaxed_in": "r²SCAN", "starting_structure": "a calculated one from the Alexandria database"}, "values": {"filled_shells": {"Pd 4d": {"electrons_per_atom": 9.4, "centre_eV": -2.94, "lower_mark_eV": -4.6, "upper_mark_eV": -1.6}, "Ge 4s": {"electrons_per_atom": 1.4, "centre_eV": -9.29, "lower_mark_eV": -10.1, "upper_mark_eV": -4.1}, "Ge 4p": {"electrons_per_atom": 3.0, "centre_eV": -3.29, "lower_mark_eV": -5.6, "upper_mark_eV": -0.6}}, "states_at_the_fermi_level_per_eV_per_atom": 0.4, "mean_states_per_eV_per_atom_in_ranges_from_the_fermi_level": {"−1.5 to 0 eV": 0.47, "−0.3 to 0 eV": 0.39, "0 to 0.3 eV": 0.41, "0 to 1.5 eV": 0.34}, "shares_at_the_fermi_level_percent": {"Pd 4d": 35, "Ge 4p": 33, "Sr 4d": 9, "Ge 4s": 2, "the rest": 21}, "states_at_the_fermi_level_per_eV_per_atom_of_its_element": {"Sr 4d": 0.19, "Pd 4d": 0.23, "Ge 4s": 0.033, "Ge 4p": 0.66}}, "ground_state": {"method": "r²SCAN", "program": "our DFT code", "energy_above_hull_meV_per_atom": 54, "magnetic_order": "none"}, "notes_on_the_results": {"notes": ["Within 1.5 eV of the Fermi level the density of states, per eV and atom and averaged over about 0.1 eV, is highest (1.00) at the lower end of that range. Within 1.5 eV of the Fermi level it is lowest (0.22) at −0.45 eV.", "The remaining notes are on the crystal's structure and ground state.", "The crystal lies 54 meV per atom above another structure of this formula, one built by analogy with a form of SrPd₃P, in space group I4_1md."]}, "run_times": {"this_property": ["Our DFT code, r²SCAN single point with density of states, 2 runs (10 atoms, 8×8×8 k-mesh, 14×14×14 k-mesh for the density of states): 42 to 61 s each on 16 vCPUs.", "Of these, the runs added for the analysis of the shells (methods run: r²SCAN) used 11 vCPU-minutes.", "Of these, the runs added for the analysis of the Fermi level (methods run: r²SCAN) used 16 vCPU-minutes.", "A calculation may also rest on runs that weren't added for it."]}}